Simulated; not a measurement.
{"formula": "Rb2CuIrCl6", "space_group": "P-3m1", "property": "band gap", "method": {"name": "HSE06, without phonons or spin–orbit coupling, but for the values that name the coupling", "program": "dft", "known_error": "We have no test on such crystals, and in our tests on nine compounds of Pd, Pt or Ir without moments, none an oxide, fluoride or chloride, HSE06 missed the measured gap by 0.3 eV on average, either way."}, "notes": ["If this gap lies between the filled and the empty d levels of Ir, excitations within that shell can absorb light far below it.", "The change that spin–orbit coupling makes to the gap is from HSE06 made self-consistent with it.", "The remaining notes are on the crystal's structure and ground state.", "r²SCAN binds monovalent Cu in halides too weakly against divalent Cu and the metal, by 0.3 to 0.5 eV for each Cu atom in our tests against measurement. So it makes the real CuCl, CuBr and CuI unstable, and halides with less Cu too stable."], "structure": {"cell": {"a": 6.889, "c": 5.929}, "sites": [["Rb", "2d", "1/3", "2/3", 0.259], ["Cu", "1a", 0, 0, 0], ["Ir", "1b", 0, 0, 0.5], ["Cl", "6i", 0.1619, 0.8381, 0.7316]], "relaxed_in": "r²SCAN+rVV10", "starting_structure": "a calculated one, made by putting other elements into a structure from the Materials Project or the Crystallography Open Database and relaxing it with the learned potential PET-OMat"}, "values": {"band_gap_eV": 2.55, "gap_type": "indirect", "valence_top_at": "M", "conduction_bottom_at": "L", "least_direct_gap_eV": 2.64, "least_direct_gap_at": "L", "band_gap_with_spin_orbit_eV": 2.58, "least_direct_gap_with_spin_orbit_eV": 2.71}, "ground_state": {"method": "r²SCAN+rVV10", "program": "dft", "energy_above_hull_meV_per_atom": 35, "band_gap_eV": 1.09, "band_gap_with_spin_orbit_eV": 1.12, "magnetic_order": "none"}, "run_times": {"this_property": ["HSE06 single point with band energies, 2 runs (10 atoms): 20 s (18 k-points, bands at 2 k-points) and 26 s (80 k-points, bands at 4 k-points) on 16 vCPUs (Intel Xeon).", "HSE06+SOC single point with band energies (10 atoms, 18 k-points, bands at 2 k-points): 93 s on 16 vCPUs (Intel Xeon).", "Together these used 37 vCPU-minutes."]}}